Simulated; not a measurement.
{"formula": "FrPu2Cl6", "space_group": "C2/m", "property": "magnetic ground state among collinear orders", "method": {"name": "r²SCAN+rVV10", "program": "dft", "known_error": "On compounds of Ce, Yb and the actinides in our tests, it told rightly whether a magnet has a net moment or is an antiferromagnet in 29 of 41, and gave moments to 30 of 43 that have no magnetic order."}, "notes": ["The moments are spins alone, and a site's is that within a sphere whose radius is about 0.4 of its atom's shortest bond.", "The values with spin–orbit coupling rest on a further run, with no atom moved and the spins started along c. All the others leave it out. A small change in an actinide's spin doesn't show that the coupling matters little.", "Nearly all the compounds of Fr from which the hull is built are copies of like elements' compounds, so a missing competing phase is likelier than usual.", "A partly filled 5f shell has several states in r²SCAN, and a calculation can end in one that is up to 0.1 eV per atom above the lowest, with another gap and another ranking of the magnetic orders. An order of the 5f electrons can distort a crystal far more here than it really does: in our tests it strained a cubic one by 3.5%.", "The moments on plutonium are the spins alone, without the orbital moment, which opposes the spin and is usually as large or larger. The real moments on plutonium, and their order, may be quite different, or they may vanish. With five 5f electrons plutonium's real moment is about 1 μB at most, and with six it is zero, so a larger spin here doesn't mean a larger real moment.", "r²SCAN puts the filled 5f levels of plutonium too high and the empty ones too low, so the real gap may be much wider than r²SCAN's, as it was by 1.5 to 2 eV in our tests of three dioxides."], "caution": "Some of these results are doubtful; see the notes after them.", "values": {"magnetic_order": "ferromagnetic", "kind_of_order_is_decided_in_this_method": false, "net_moment_μB_per_formula_unit": 11.0, "magnetisation_T": 0.38, "site_moments_μB": {"Pu": 5.09}, "with_spin_orbit": {"sizes_of_spin_moments_μB": {"Pu": 4.92}, "net_spin_moment_μB_per_formula_unit": 10.72}, "without_it_on_the_same_k_points": {"sizes_of_spin_moments_μB": {"Pu": 5.09}, "net_spin_moment_μB_per_formula_unit": 11.0}, "list_of_orders_from_another_structure_or_filling": [{"order": "parallel spins", "energy_meV_per_magnetic_atom": 0}, {"order": "spins opposed in none of the Pu–Pu pairs at 4.17 Å, none at 4.28 Å and 1/3 at 7.24 Å", "energy_meV_per_magnetic_atom": 0.1}, {"order": "spins opposed in none of the Pu–Pu pairs at 4.17 Å, all at 4.28 Å and 2/3 at 7.24 Å", "energy_meV_per_magnetic_atom": 5.1}, {"order": "spins opposed in none of the Pu–Pu pairs at 4.17 Å, all at 4.28 Å and all at 7.24 Å", "energy_meV_per_magnetic_atom": 5.1}, {"order": "spins opposed in all of the Pu–Pu pairs at 4.17 Å, none at 4.28 Å and 2/3 at 7.24 Å", "energy_meV_per_magnetic_atom": 48}]}, "structure": {"cell": {"a": 7.584, "b": 12.327, "c": 7.249, "beta": 91.02}, "sites": [["Fr", "2a", 0, 0, 0], ["Pu", "4h", 0, 0.3309, 0.5], ["Cl", "4i", 0.3777, 0, 0.2805], ["Cl", "8j", 0.2099, 0.1952, 0.7251]], "relaxed_in": "r²SCAN+rVV10", "starting_structure": "a guess, made by putting other elements into another crystal's structure, with its cell estimated from like compounds, by learned potentials and a fit to DFT's volumes"}, "ground_state": {"method": "r²SCAN+rVV10", "program": "dft", "energy_above_hull_meV_per_atom": 56}, "notes_on_the_results": {"notes": ["By their coarse meshes of k-points, the list's energies can be several meV off.", "The runs in the list of orders had another structure, spin state or filling of the orbitals than the ground state, so their energies don't measure the coupling of its spins.", "The crystal's relaxation began in space group P-31m with 9 atoms in the primitive cell, and didn't keep that symmetry.", "The magnetic order is undecided, since the lowest states are too close to rank with confidence. One of them has opposed spins and no net moment, and the values are for another.", "This is the lowest state found from 18 collinear starts. The list's distances and energies, per Pu, are from rougher runs with fewer k-points, on one structure close to the final one. With the two compared states relaxed and with the full k-points, the best other state lies 0.1 meV per Pu higher. The list leaves out further states, from +78 up.", "The starting structure's symmetry leaves electrons in a partly filled degenerate level, so strains that split it were tried too, and led to this state.", "Parallel spins gain 129 meV per Pu on leaving the crystal's symmetry, under which the electrons share a degenerate level's orbitals equally. That comes from filling some of those orbitals rather than others, together with the distortion, and mostly from the filling if the atoms hardly move.", "Spin–orbit coupling, which the search of orders leaves out, splits an f shell's levels by itself, so the real crystal may gain nothing by distorting."]}}